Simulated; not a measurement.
{"formula": "Ca2PdGe3", "space_group": "P6/mmm", "property": "surface energy and work function", "of": {"face": "(1 0 -1 0)", "termination": "half a plane of Ca, with 2 Ge at 1.22 Å beneath it as cut"}, "method": {"name": "r²SCAN on a slab", "program": "dft", "known_error": "In our r²SCAN tests, work functions were 0.2 eV too low on average and up to 0.7 (37 faces of 16 crystals), and five elements' mean surface energies within 21% of measurement; compounds' are untested."}, "notes": ["The surface stress is rough: in our test on one face of a metal, it went from 0.8 to 1.9 N/m with the mesh and the thickness.", "The cut leaves half of one plane on each side, and a face that ends in a whole plane can have very different values.", "The cut breaks 28.0 Ca–Ge (3.23 Å), 5.6 Ca–Pd (3.23 Å) and 5.6 Ge–Ge (2.45 Å) bonds per nm², for the two new faces together.", "The slab is bare and stoichiometric. A learned potential (PET-OMat) chose its cut and starting positions, from which r²SCAN relaxed it. A reconstruction may have been missed, and no other thickness was tried."], "values": {"surface_energy_J_per_m2": 1.21, "work_function_eV": 2.44, "tensile_surface_stress_averaged_over_directions_N_per_m": 0.7, "outer_atoms_move_out_from_slab_middle_A": {"Ca": 0.03}}, "structure": {"cell": {"a": 8.489, "c": 4.2}, "sites": [["Ca", "1a", 0, 0, 0], ["Ca", "3f", 0.5, 0, 0], ["Pd", "2d", "1/3", "2/3", 0.5], ["Ge", "6m", 0.1665, 0.333, 0.5]], "relaxed_in": "r²SCAN", "starting_structure": "a calculated one from the Open Quantum Materials Database", "slab": {"atoms": 48, "thickness_A": 14.7, "surface_cell": {"a": 8.49, "b": 8.4, "gamma": 90.0}}}, "ground_state": {"method": "r²SCAN", "program": "dft", "energy_above_hull_meV_per_atom": 0, "magnetic_order": "none"}, "notes_on_the_results": {"notes": ["Another cut of this face gives 1.31 J/m², as the mean of its two sides.", "Another cut of this face gives 1.26 J/m²."]}, "run_times": {"this_property": ["The learned potential PET-OMat, first guess at the structure, which DFT may not use (12 atoms): 10 s on 4 vCPUs (AMD EPYC).", "The learned potential PET-OMat, screening and relaxations of candidate slabs, 3 runs (at most 112 atoms): from 1.8 min (1 face) to 4.0 min (10 faces) on 16 vCPUs (AMD EPYC), summing to 7.7 min.", "r²SCAN relaxation in a fixed cell, 6 runs (cell with vacuum): from 39 s (24 atoms, 45 k-points, 4 steps) to 4.9 min (72 atoms, 15 k-points, 7 steps) on 16 vCPUs (AMD EPYC), summing to 11 min.", "r²SCAN single point, 11 runs: from 26 s (12 atoms, 832 k-points) to 4.8 min (72 atoms, 28 k-points, cell with vacuum) on 16 vCPUs (AMD EPYC), summing to 14 min.", "Together these used 8.7 vCPU-hours.", "These runs were for 6 cuts of its faces together."]}}